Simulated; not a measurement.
{"formula": "Cs3(BF4)F2", "space_group": "Cmc2_1", "property": "orbital make-up of the electronic states", "method": {"name": "r²SCAN, with Löwdin's projections of the states", "program": "our DFT code", "known_error": "In our tests on 61 crystals, our DFT code and VASP agreed within 0.05 eV on a centre and 1 point on a share nine times in ten, but another choice of orbitals often changes a share by 10 to 60% of itself, and typically moves a centre by 0.1 eV, or by 0.3 for an early metal's d and 0.7 for a metal's p."}, "notes": ["Our DFT code projects the states on free atoms' orbitals, made orthogonal by Löwdin's method, and our own script averages over energy, so counts and shares are approximate.", "A shell's centre is the mean energy of the middle 80% of its filled states, over all its element's atoms, and its marks are the means around their 10% and 90% points. Its count includes its share of the bonds, so a formally empty shell has one too.", "What a shell has below the lowest energy that is counted, as in the 2s bands of N, O and F, is left out, so its count can be short.", "Energies are from the valence-band top, and states are counted down to −12 eV, or −17 for Cs 5p. A shell may have gaps between its marks, so its centre is a mean and needn't be a level. Weight in a distant band can pull a mark far out, and the centre too.", "The shares of the highest filled and the lowest empty state are means over any states that are degenerate with them. Those within 0.3 eV can differ, since a flatter band nearby can outweigh that state.", "The empty d shell of Cs isn't projected on, so the other atoms' shares take in part of that weight.", "These states are calculated without spin–orbit coupling, which would split Cs 5p.", "The remaining notes are on the crystal's structure and ground state.", "The gap of a halide in r²SCAN is typically 25 to 35% too narrow, by our tests."], "caution": "Some of these results are doubtful; see the notes after them.", "structure": {"cell": {"a": 11.231, "b": 12.819, "c": 6.869}, "sites": [["Cs", "4a", 0, 0.0983, 0], ["Cs", "8b", 0.1963, 0.3892, 0.0434], ["B", "4a", 0, 0.324, 0.5837], ["F", "4a", 0, 0.3263, 0.3801], ["F", "4a", 0, 0.4266, 0.6576], ["F", "8b", 0.1019, 0.2719, 0.652], ["F", "8b", 0.1666, 0.0157, 0.2702]], "relaxed_in": "r²SCAN", "starting_structure": "a calculated one from the Alexandria database"}, "values": {"filled_shells": {"Cs 5p": {"electrons_per_atom": 5.9, "centre_eV": -5.51, "lower_mark_eV": -6.0, "upper_mark_eV": -4.7}, "B 2p": {"electrons_per_atom": 0.8, "centre_eV": -6.33, "lower_mark_eV": -6.6, "upper_mark_eV": -5.4}, "F 2p": {"electrons_per_atom": 5.7, "centre_eV": -2.8, "lower_mark_eV": -6.7, "upper_mark_eV": -0.1}}, "shares_within_0.3_eV_of_the_valence_band_top_percent": {"F 2p": 93, "the rest": 7}, "shares_within_0.3_eV_of_the_conduction_band_bottom_percent": {"F 2p": 1, "the rest": 99}, "shares_of_the_highest_filled_state_percent": {"F 2p": 95, "the rest": 5}, "shares_of_the_lowest_empty_state_percent": {"the rest": 100}}, "ground_state": {"method": "r²SCAN", "program": "our DFT code", "energy_above_hull_meV_per_atom": 55, "magnetic_order": "none"}, "notes_on_the_results": {"notes": ["The highest energy at which Cs 5p holds most of the states is −5.01 eV, and the next band begins 1.00 eV above that.", "The rest of the states lies in shells that aren't named, such as most elements' outer s, or in no orbital, as between the atoms. At the conduction-band bottom it is so large that the named shells are a poor description. Most metals' empty p shells aren't projected on, so their neighbours' counts and shares take in part of that weight.", "The remaining notes are on the crystal's structure and ground state.", "The crystal's relaxation moved far from the starting structure.", "Started from a learned potential's guess instead, DFT relaxes the crystal into another form, with space group Cmc2_1 and 22.15 Å³ per atom, which is 18 meV per atom lower, and which the energy above the hull doesn't count."]}, "run_times": {"this_property": ["Our DFT code, r²SCAN single point with density of states (20 atoms, 36 k-points, 392-point k-mesh for the density of states): 75 s on 16 vCPUs (Intel Xeon)."]}}